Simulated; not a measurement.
{"formula": "La6PdAu", "space_group": "I4/mmm", "property": "relaxed structure and formation energy", "method": {"name": "r²SCAN", "program": "dft", "known_error": "On alloys and other crystals with few anions or none in our tests, it missed measured formation enthalpies by 0.05 eV per atom and volumes by 1.5% on average. Its competing phases and elements may have used any of our builds. Put on one zero, their energies agreed within 0.13 meV per atom in nine of ten, but about one magnetic run in fifty ended in another state."}, "notes": ["The values with spin–orbit coupling rest on a further run, with no atom moved. All the others leave it out.", "The hull is built from a list of measured and predicted phases of these elements, in the same method. Most of those were relaxed by a learned potential and then loosely by DFT, which in a few left the potential's cell as it was.", "In our tests the cohesive energies of 22 transition metals missed by 0.4 eV per atom on average, and a compound carries its elements' errors in proportion.", "The states at the Fermi level are averaged over about 0.1 eV.", "A label such as La1 counts that element's sites, in the structure's order.", "The formation energy is relative to double hcp La, fcc Pd (ferromagnetic in r²SCAN, unlike the real metal; the moments lower that metal by about 10 meV per Pd atom) and fcc Au.", "Our list of phases has no other structure of this formula, so none was compared."], "structure": {"cell": {"a": 5.344, "c": 16.977}, "sites": [["La", "4e", 0, 0, 0.227], ["La", "8g", 0, 0.5, 0.1047], ["Pd", "2a", 0, 0, 0], ["Au", "2b", 0, 0, 0.5]], "relaxed_in": "r²SCAN", "before_relaxation": {"source": "a calculated one from the Alexandria database", "space_group": "I4/mmm", "cell": {"a": 5.355, "c": 17.059}, "sites": [["La", "4e", 0, 0, 0.2354], ["La", "8g", 0, 0.5, 0.1044], ["Pd", "2a", 0, 0, 0], ["Au", "2b", 0, 0, 0.5]]}}, "values": {"formation_energy_eV_per_atom": -0.378, "energy_above_hull_meV_per_atom": 82, "cohesive_energy_eV_per_atom": 4.27, "band_gap_eV": 0.0, "states_at_fermi_level_per_eV_per_atom": 1.15, "unenhanced_sommerfeld_coefficient_mJ_per_K2_per_mol_of_atoms": 2.71, "density_g_per_cm3": 7.79, "volume_Å3_per_atom": 30.3, "magnetic_order": "none", "formation_energy_with_spin_orbit_eV_per_atom": -0.381, "band_gap_with_spin_orbit_eV": 0.0, "states_at_fermi_level_with_spin_orbit_per_eV_per_atom": 1.11, "dimensions_of_bonding": 3, "is_polar": false, "nearest_neighbours_Å": {"La–Au": 3.21, "La–Pd": 3.21, "La–La": 3.38}, "neighbours": {"La1": "12 La (4 at 3.38, 4 at 3.86 and 4 at 3.91 Å) and 1 Pd at 3.85 Å", "La2": "2 Pd at 3.21 Å, 2 Au at 3.21 Å and 9 La at 3.38 to 3.91 Å", "Pd": "10 La (8 at 3.21 and 2 at 3.85 Å) and 4 Au at 3.78 Å", "Au": "8 La at 3.21 Å [cube]"}, "lowest_mixture_of_other_formulas": [{"formula": "La7Pd3", "space_group": "P6_3mc", "share_of_atoms": 0.417, "formation_energy_eV_per_atom": -0.534, "structure_is_from": "the Materials Project"}, {"formula": "La2Au", "space_group": "Pnma", "share_of_atoms": 0.375, "formation_energy_eV_per_atom": -0.632, "structure_is_from": "the Materials Project"}, {"formula": "La", "share_of_atoms": 0.208}], "energy_above_that_mixture_meV_per_atom": 82}, "notes_on_the_results": {"notes": ["DFT reaches this structure both by itself and after a learned potential has taken the relaxation's first steps. No distortion of lower symmetry was looked for, except any that an order of spins or orbitals brings, so the crystal may be unstable against one.", "No lower state came from starting with parallel or opposed spins. The first, coarse run had moments, which died in the relaxation."]}, "run_times": {"relaxation_and_ground_state": ["The learned potential PET-MAD, first guess at the structure, which DFT may not use (8 atoms): 11 s on 4 vCPUs (Intel Xeon).", "r²SCAN single point, 17 runs (8 atoms): from 7 s (147 k-points, light settings) to 28 s (36 k-points, spin-polarised) on 4 vCPUs, summing to 4.5 min.", "r²SCAN relaxation, 4 runs (8 atoms, 147 k-points, spin-polarised): from 16 s (7 steps) to 42 s (16 steps) on 16 vCPUs (AMD EPYC), summing to 1.9 min.", "r²SCAN relaxation, 2 runs (8 atoms, 75 k-points, spin-polarised, 3 steps): 17 to 21 s each on 4 vCPUs (AMD EPYC).", "r²SCAN single point with band energies (8 atoms, 243 k-points, bands at 99 k-points): 11 s on 16 vCPUs (AMD EPYC).", "r²SCAN single point with density of states (8 atoms, 72 k-points, 576-point k-mesh for the density of states): 44 s on 4 vCPUs (Intel Xeon).", "r²SCAN+SOC single point with density of states (8 atoms, 72 k-points, 576-point k-mesh for the density of states): 15 s on 16 vCPUs (AMD EPYC).", "Together these used 62 vCPU-minutes."]}}